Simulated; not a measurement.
{"formula": "MgGeO3", "space_group": "P2_1/m", "property": "dielectric response", "method": {"name": "r²SCAN perturbation theory for the field, and r²SCAN+rVV10 finite displacements for the vibrations, at 0 K", "program": "dft", "known_error": "In our tests against measurements, in r²SCAN, electronic permittivities of main-group and closed-shell compounds were typically 4% too high (65 crystals), and static ones under 20 were 4% off (85, mostly measured at room temperature)."}, "notes": ["The indices and the reflectance, at normal incidence, hold well below the gap and above the vibrations, and the polarisability is by Clausius and Mossotti's relation. A single permittivity is a mean over directions, and the single index and the reflectance follow from the mean electronic permittivity. The principal indices are listed lowest first, and the birefringence is their spread.", "Tensors have x along a and y in the plane of a and b, and a Born tensor is that of the atom at its site's listed position, with a row for each direction of the field. An element's sites are numbered in the structure's order.", "The listed frequencies are harmonic, at Γ and transverse, with each degenerate set given once. Stability away from Γ wasn't calculated.", "The remaining notes are on the crystal's structure and ground state.", "The gap in r²SCAN+rVV10 is typically 20 to 30% too narrow, by our tests."], "caution": "The crystal's structure or ground state is in some doubt; see the notes after the results.", "structure": {"cell": {"a": 5.544, "b": 2.977, "c": 7.28, "beta": 99.1}, "sites": [["Mg", "2e", 0.1882, 0.25, 0.1385], ["Ge", "2e", 0.2827, 0.25, 0.6997], ["O", "2e", 0.0713, 0.25, 0.8556], ["O", "2e", 0.5788, 0.25, 0.8145], ["O", "2e", 0.7678, 0.25, 0.4361]], "relaxed_in": "r²SCAN+rVV10", "starting_structure": "a calculated one from the Alexandria database"}, "values": {"static_permittivity": 6.72, "electronic_permittivity": 2.96, "ionic_permittivity": 3.77, "refractive_index": 1.72, "principal_refractive_indices": [1.676, 1.718, 1.762], "birefringence": 0.086, "reflectance_below_the_gap": 0.07, "electronic_polarisability_Å3_per_formula_unit": 5.59, "static_permittivity_tensor": [[6.91, 0, -0.55], [0, 6.92, 0], [-0.55, 0, 6.34]], "electronic_permittivity_tensor": [[2.95, 0, 0], [0, 3.1, 0], [0, 0, 2.81]], "born_charges_e": [{"site": "Mg", "mean": 2.12, "tensor": [[2.33, 0, 0.02], [0, 2.07, 0], [0.07, 0, 1.96]]}, {"site": "Ge", "mean": 3.13, "tensor": [[3.03, 0, -0.01], [0, 3.78, 0], [-0.03, 0, 2.57]]}, {"site": "O1", "mean": -1.82, "tensor": [[-2.08, 0, 0.43], [0, -1.62, 0], [0.36, 0, -1.76]]}, {"site": "O2", "mean": -1.71, "tensor": [[-2.11, 0, -0.41], [0, -1.65, 0], [-0.31, 0, -1.38]]}, {"site": "O3", "mean": -1.71, "tensor": [[-1.17, 0, -0.04], [0, -2.57, 0], [-0.09, 0, -1.39]]}], "infrared_active_frequencies_cm-1": [172, 180, 269, 298, 318, 421, 462, 501, 603, 693, 734, 862], "permittivity_that_each_adds": [0.29, 0.18, 0.85, 0.3, 0.21, 0.1, 0.51, 0.61, 0.07, 0.27, 0.27, 0.11], "other_optical_frequencies_cm-1": [89, 93, 146, 171, 211, 294, 332, 356, 428, 487, 506, 620, 704, 790, 878], "highest_polar_longitudinal_frequency_cm-1": 931}, "measured": ["Measured on MgGeO3 (R-3): highest zone-centre phonon 722 cm⁻¹ (powder, Raman and infrared spectroscopy).", "Measured on MgGeO3 (phase not stated): refractive index 1.755 (at 589 nm, middle principal value).", "Measured on MgGeO3 (phase not stated): refractive index 1.759 (at 589 nm, greatest principal value).", "Measured on MgGeO3 (Pbca): static permittivity 6.8 (polycrystal, microwave dielectric measurement)."], "ground_state": {"method": "r²SCAN+rVV10", "program": "dft", "energy_above_hull_meV_per_atom": 68, "magnetic_order": "none"}, "notes_on_the_results": {"notes": ["Light that passes straight through the layers has indices of 1.718 and 1.762, which differ by 0.044.", "For a field straight across the layers the static permittivity is 6.34. Of the 3.77 that the ions add to the mean permittivity, 0.85 comes from the vibration at 269 cm⁻¹ (kinetic energy 54% Mg and 39% O), 0.61 from that at 501 cm⁻¹ (56% O and 43% Mg) and 0.51 from that at 462 cm⁻¹ (59% O and 37% Mg). The lowest vibration that adds 0.1 or more is at 172 cm⁻¹ (93% O), and adds 0.29. The polar vibrations' mean frequency, weighted by what each adds and taken over inverse squares, is 308 cm⁻¹.", "The lowest optical vibration's kinetic energy is 64% Ge, 25% O and 10% Mg, and the highest one's 90% O.", "The structure's symmetry forbids piezoelectricity.", "The remaining notes are on the crystal's structure and ground state.", "Another structure of this formula, a measured one (COD 9003753) in space group R-3, lies 68 meV per atom below the crystal."]}, "run_times": {"this_property": ["r²SCAN+rVV10 finite-difference Γ-point phonons with their ground state (10 atoms, 84 k-points): 54 s on 16 vCPUs (Intel Xeon).", "r²SCAN DFPT permittivity and Born charges with their ground state (10 atoms, 84 k-points, further k-points of its own for the field's response): 9 s on 16 vCPUs (AMD EPYC).", "Together these used 17 vCPU-minutes."]}}